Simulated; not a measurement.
{"formula": "Rb2NaAgSe2", "space_group": "Ibam", "property": "electric field gradients and quadrupole couplings", "method": {"name": "r²SCAN+rVV10", "program": "dft", "known_error": "In our tests on 74 crystals, 83 quadrupole couplings of various elements lay typically 10% from the measured ones, and within 25% four times in five, though small ones can be far off."}, "notes": ["The gradients are for atoms at rest. Vzz is the tensor's principal value of largest size. A coupling is the size of eQVzz/h, for the isotope's tabulated quadrupole moment Q (Stone, IAEA, INDC(NDS)-0833, 2021).", "The remaining notes are on the crystal's structure and ground state.", "r²SCAN+rVV10 puts Cu's and Ag's filled d levels too high, so such a compound's gap is typically 0.6 to 1.1 eV too narrow, and can close."], "caution": "Some of these results are doubtful; see the notes after them.", "structure": {"cell": {"a": 6.673, "b": 15.523, "c": 6.655}, "sites": [["Rb", "8j", 0.2441, 0.3284, 0], ["Na", "4a", 0, 0, 0.25], ["Ag", "4b", 0.5, 0, 0.25], ["Se", "8j", 0.2412, 0.6025, 0]], "relaxed_in": "r²SCAN+rVV10", "starting_structure": "a calculated one from the Alexandria database"}, "values": {"sites": {"Rb": {"Vzz_1e21_V_per_m2": 2.15, "asymmetry": 0.59, "isotope": "87Rb", "quadrupole_coupling_size_MHz": 6.94, "highest_NQR_line_MHz": 3.66}, "Na": {"Vzz_1e21_V_per_m2": -0.36, "asymmetry": 0.94, "Vzz_axis": "along a", "isotope": "23Na", "quadrupole_coupling_size_MHz": 0.898, "highest_NQR_line_MHz": 0.511}, "Ag": {"Vzz_1e21_V_per_m2": 1.0, "asymmetry": 0.92}, "Se": {"Vzz_1e21_V_per_m2": 9.41, "asymmetry": 0.88}}}, "ground_state": {"method": "r²SCAN+rVV10", "program": "dft", "energy_above_hull_meV_per_atom": 13, "magnetic_order": "none"}, "notes_on_the_results": {"notes": ["Where the asymmetry is near 1, Vzz's sign and axis say little."]}, "run_times": {"this_property": ["r²SCAN+rVV10 single point with electric field gradients (12 atoms, 120 k-points): 40 s on 4 vCPUs (Intel Xeon)."]}}